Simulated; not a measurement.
{"material": "amorphous Ga₀.₇Nb₀.₃O₁.₈ on monolayer MoS₂", "family": "amorphous insulators on monolayer channels", "design": {"channel": "MoS2", "host": "Ga", "guest": "Nb", "share": 0.3, "nitrogen": 0}, "what": "one periodic stack of amorphous Ga₀.₇Nb₀.₃O₁.₈ and monolayer MoS₂, with two interfaces", "formula": "Ga31Mo12Nb13H8O83S24", "method": "A stack is periodic, with one perfect trigonal prismatic sheet of 12 formula units between the two faces of a film of the insulator. The film was melted and quenched alone by the learned potential PET-MAD, with every mass set to 25 u, and four hydrogens on each face, which extra anions balance (two H₂O in an oxide). Restraints kept it within 21 Å, the anions apart, and each hydrogen on an anion near its face. That potential, with D3's dispersion, laid the sheet on the film and set the stack's height. Then r²SCAN+rVV10 relaxed its atoms for up to about eight steps at Γ, and r²SCAN at one other k-point lined up the sheet and the film's middle by the potentials at their atoms. The insulator's edges are medians over 6 cells of the glass alone, which PET-MAD quenched and r²SCAN relaxed. They are from PBE0 with 1/ε∞ of exact exchange, in one snapshot of PET-MAD's zero-point and 300 K vibrations. The sheet is cut from the 2H crystal, as r²SCAN+rVV10 relaxes that. Its edges are the free sheet's in HSE06, each moved as spin–orbit coupling moves r²SCAN's. The code is our DFT code, but for the crystal, the spin–orbit shifts and the glass's ε∞, which are VASP's.", "check_against_measurements": {"summary": "This method failed its check, against 20 barriers for holes by photoemission on MoS₂ and WS₂ of one or more layers. A change of insulator was 1.31 eV off (root mean square), where 0.5 was allowed and predicting no change gives 1.28. The values were 1.0 eV off, and the worst, one each of TiO₂ and ZnO, 2.5 eV. Three changes of channel on silica were 0.95 eV off, against 0.57. Six conduction edges by internal photoemission were from 0.4 eV too low to 1.4 eV too high. These figures are from before hydrogen was tethered to the anions in the melt. The channel's gap, which the barrier for electrons subtracts, is unchecked, as are the density, the permittivity and the bonds.", "properties": {}}, "caveats": ["The barriers rest on the dipoles of the film's faces, which the potential and the assumed amount of hydrogen set, and the standard errors leave that out. The potential feels no long-range field, and nothing keeps a film unpolarised. So a stack's barriers are for the film's middle, between faces whose own can differ by 2 eV. An insulator that is grown on a sheet may meet it quite differently, and its screening of the sheet's gap isn't included.", "A stack has a gap if r²SCAN gives it over 0.3 eV at its one k-point. The others are averaged in, and the mean is unsound if they are the majority.", "By our own rule, a cell is partly crystallised if its cations' strongest Bragg peak is over half a perfect crystal's. Glassy ones have 0.15 to 0.4 of it, and some lie between.", "The hybrid's gaps of these glasses can miss those of real films by about 2 eV either way. Silica's is 9.9 eV against a measured 8.9 (Afanas'ev and Stesmans, 2000).", "The quick quench leaves defects in some films, such as molecules of water, or silicon with under four anions."], "this_stack": {"electron_barrier_ev": 1.648, "hole_barrier_ev": 2.167, "r2scan_gap_at_one_k_point_ev": 2.129}, "mean_of_all_stacks": {"electron_barrier_ev": 1.098, "hole_barrier_ev": 2.716, "percent_with_a_gap": 100.0}, "partly_crystallised": false, "strongest_bragg_peak_of_the_cations": 0.223, "closest_pair_across_without_hydrogen": {"atoms": "S–O", "angstrom": 3.03}, "hydrogens_on_no_anion": 0, "oxygens_with_two_or_more_hydrogens": 2, "quench_ps": 15.0, "structure_from_learned_potential": {"lattice_angstrom": [[11.0, 0.0, 0.0], [-5.5, 9.526, 0.0], [0.0, 0.0, 26.5]], "sites_fractional": [["Mo", 0.1605, 0.6652, 0.0642], ["S", 0.8263, 0.3323, 0.0052], ["S", 0.826, 0.3316, 0.1225], ["Mo", 0.3272, 0.9987, 0.0636], ["S", 0.9923, 0.6656, 0.0068], ["S", 0.9928, 0.6658, 0.1228], ["Mo", 0.16, 0.166, 0.0636], ["S", 0.8264, 0.832, 0.005], ["S", 0.8238, 0.831, 0.1212], ["Mo", 0.3262, 0.4991, 0.0635], ["S", 0.9934, 0.1664, 0.0048], ["S", 0.9929, 0.1661, 0.122], ["Mo", 0.4928, 0.8318, 0.0634], ["S", 0.1595, 0.4989, 0.0052], ["S", 0.1596, 0.4984, 0.1225], ["Mo", 0.4933, 0.3325, 0.0637], ["S", 0.16, 0.9989, 0.0051], ["S", 0.1611, 1.0, 0.1222], ["Mo", 0.6578, 0.6642, 0.0632], ["S", 0.3264, 0.3325, 0.005], ["S", 0.3267, 0.3329, 0.1223], ["Mo", 0.8257, 0.9991, 0.0632], ["S", 0.4918, 0.6651, 0.0047], ["S", 0.4924, 0.6658, 0.122], ["Mo", 0.66, 0.1654, 0.0636], ["S", 0.326, 0.8315, 0.005], ["S", 0.3273, 0.8327, 0.1226], ["Mo", 0.8248, 0.4976, 0.0642], ["S", 0.4936, 0.1655, 0.0049], ["S", 0.4938, 0.1661, 0.1223], ["Mo", 0.9932, 0.833, 0.064], ["S", 0.6597, 0.4984, 0.0049], ["S", 0.6589, 0.4997, 0.1224], ["Mo", 0.9929, 0.3327, 0.0636], ["S", 0.6591, 0.9989, 0.0048], ["S", 0.6594, 0.9986, 0.1221], ["Ga", 0.2804, 0.1775, 0.5542], ["Nb", 0.439, 0.7951, 0.4914], ["O", 0.0439, 0.5273, 0.8007], ["Ga", 0.0397, 0.4205, 0.748], ["O", 0.2602, 0.7661, 0.7643], ["O", 0.5592, 0.3653, 0.2307], ["Ga", 0.4801, 0.5698, 0.8075], ["Ga", 0.5619, 0.0268, 0.3244], ["O", 0.1797, 0.7022, 0.2704], ["O", 0.7431, 0.6669, 0.573], ["Nb", 0.6522, 0.1603, 0.7307], ["O", 0.8082, 0.5213, 0.6621], ["Ga", 0.8719, 0.3937, 0.6611], ["O", 0.6079, 0.2138, 0.317], ["O", 0.5353, 0.7348, 0.5314], ["O", 0.7623, 0.5222, 0.5056], ["Ga", 0.2917, 0.9366, 0.4047], ["O", 0.3695, 0.9387, 0.3433], ["O", 0.1003, 0.169, 0.5688], ["O", 0.623, 0.3625, 0.4212], ["O", 0.5527, 0.6973, 0.3503], ["O", 0.8482, 0.0006, 0.4233], ["Nb", 0.1401, 0.6943, 0.8371], ["O", 0.5322, 0.7472, 0.7758], ["O", 0.6387, 0.8181, 0.6355], ["O", 0.6211, 0.6294, 0.7037], ["O", 0.9394, 0.962, 0.7631], ["O", 0.451, 0.0942, 0.6955], ["Nb", 0.8211, 0.4281, 0.4647], ["O", 0.1531, 0.9443, 0.7319], ["O", 0.1278, 0.9464, 0.3968], ["O", 0.7076, 0.6944, 0.4451], ["O", 0.8735, 0.277, 0.7169], ["O", 0.7648, 0.11, 0.7882], ["O", 0.8659, 0.5488, 0.4053], ["O", 0.7215, 0.2424, 0.4969], ["Ga", 0.8232, 0.9637, 0.356], ["O", 0.6669, 0.4924, 0.3293], ["O", 0.9195, 0.1897, 0.4862], ["O", 0.0943, 0.8347, 0.8292], ["Nb", 0.1033, 0.5813, 0.3261], ["O", 0.3334, 0.7691, 0.8571], ["O", 0.8439, 0.6716, 0.2441], ["O", 0.0676, 0.2763, 0.7704], ["O", 0.6777, 0.3282, 0.7547], ["Nb", 0.6939, 0.5217, 0.736], ["O", 0.5594, 0.6275, 0.2468], ["O", 0.2692, 0.8298, 0.4598], ["Nb", 0.4321, 0.2921, 0.4374], ["Ga", 0.6722, 0.5326, 0.2597], ["O", 0.2707, 0.8103, 0.6607], ["Nb", 0.7684, 0.1141, 0.4404], ["Nb", 0.3038, 0.9137, 0.7176], ["O", 0.2983, 0.1762, 0.6237], ["O", 0.0204, 0.683, 0.5706], ["O", 0.2484, 0.2299, 0.4037], ["O", 0.8782, 0.3706, 0.5917], ["O", 0.8679, 0.9068, 0.5244], ["Ga", 0.0345, 0.5081, 0.5599], ["Ga", 0.2509, 0.8882, 0.2859], ["O", 0.6262, 0.5326, 0.7984], ["Ga", 0.9535, 0.8433, 0.7144], ["O", 0.6909, 0.0268, 0.3661], ["Nb", 0.1645, 0.8161, 0.5216], ["Ga", 0.9079, 0.1118, 0.742], ["Ga", 0.1233, 0.1732, 0.6379], ["O", 0.3186, 0.1957, 0.3068], ["O", 0.8733, 0.6719, 0.7461], ["Nb", 0.1664, 0.1027, 0.3505], ["Ga", 0.4771, 0.2238, 0.2743], ["O", 0.107, 0.9223, 0.2989], ["O", 0.5223, 0.3715, 0.6849], ["Ga", 0.585, 0.6776, 0.5887], ["O", 0.3172, 0.8004, 0.546], ["O", 0.3745, 0.4361, 0.7529], ["O", 0.376, 0.6642, 0.4414], ["O", 0.781, 0.8882, 0.2909], ["Ga", 0.5743, 0.7745, 0.7043], ["O", 0.2275, 0.5192, 0.3465], ["Ga", 0.8773, 0.6691, 0.6174], ["Ga", 0.7426, 0.3799, 0.356], ["O", 0.6833, 0.2226, 0.6612], ["Ga", 0.5875, 0.7815, 0.2866], ["Ga", 0.9263, 0.0898, 0.538], ["O", 0.7823, 0.0897, 0.5805], ["O", 0.2208, 0.1553, 0.8216], ["O", 0.4705, 0.4756, 0.4034], ["O", 0.3196, 0.4697, 0.8441], ["O", 0.5508, 0.6964, 0.8764], ["O", 0.3862, 0.6363, 0.6845], ["O", 0.5364, 0.1954, 0.579], ["O", 0.9502, 0.8383, 0.6478], ["Ga", 0.1018, 0.9885, 0.7988], ["O", 0.065, 0.5149, 0.6879], ["Ga", 0.9799, 0.7489, 0.3988], ["O", 0.6898, 0.9863, 0.7059], ["Ga", 0.7082, 0.2162, 0.5667], ["O", 0.2081, 0.3397, 0.6711], ["O", 0.5847, 0.966, 0.4678], ["O", 0.4037, 0.1128, 0.4291], ["Ga", 0.2368, 0.3193, 0.8024], ["Ga", 0.6588, 0.6134, 0.3779], ["O", 0.9178, 0.4494, 0.318], ["O", 0.5285, 0.9031, 0.2721], ["O", 0.9759, 0.9687, 0.2219], ["O", 0.9932, 0.7691, 0.4729], ["Ga", 0.9146, 0.8238, 0.2836], ["O", 0.3861, 0.2967, 0.5052], ["O", 0.95, 0.0861, 0.6708], ["Nb", 0.8124, 0.7268, 0.5011], ["O", 0.0589, 0.6189, 0.8991], ["O", 0.4866, 0.9952, 0.7674], ["O", 0.8536, 0.7739, 0.3585], ["O", 0.3851, 0.034, 0.2438], ["O", 0.0063, 0.1017, 0.333], ["Ga", 0.2303, 0.6228, 0.6514], ["Nb", 0.4, 0.4546, 0.6786], ["O", 0.4557, 0.5084, 0.6115], ["O", 0.8092, 0.2844, 0.4057], ["O", 0.0042, 0.5032, 0.4923], ["Ga", 0.4376, 0.83, 0.8], ["Ga", 0.7695, 0.0055, 0.6411], ["O", 0.1197, 0.7138, 0.3721], ["Ga", 0.4938, 0.2231, 0.6419], ["Ga", 0.3845, 0.5745, 0.3843], ["O", 0.2074, 0.9908, 0.5359], ["O", 0.1915, 0.5431, 0.5905], ["H", 0.4636, 0.5581, 0.2394], ["H", 0.9157, 0.9096, 0.1947], ["H", 0.45, 0.0016, 0.2341], ["H", 0.9327, 0.022, 0.2332], ["H", 0.5686, 0.6453, 0.9023], ["H", 0.0365, 0.64, 0.9322], ["H", 0.459, 0.6835, 0.8854], ["H", 0.8115, 0.1819, 0.8135]]}, "structure_after_r2scan": {"lattice_angstrom": [[11.0, 0.0, 0.0], [-5.5, 9.526, 0.0], [0.0, 0.0, 26.5]], "sites_fractional": [["Mo", 0.1632, 0.6932, 0.0708], ["S", 0.8299, 0.3607, 0.0118], ["S", 0.829, 0.3603, 0.1299], ["Mo", 0.3299, 0.0266, 0.0701], ["S", 0.9964, 0.694, 0.0124], ["S", 0.9968, 0.694, 0.1298], ["Mo", 0.1631, 0.1933, 0.0707], ["S", 0.8296, 0.8603, 0.0117], ["S", 0.828, 0.8588, 0.1291], ["Mo", 0.329, 0.5263, 0.0706], ["S", 0.9963, 0.1938, 0.0118], ["S", 0.9962, 0.1935, 0.1296], ["Mo", 0.4961, 0.8601, 0.0703], ["S", 0.1626, 0.5263, 0.0118], ["S", 0.1628, 0.5267, 0.1299], ["Mo", 0.4963, 0.3601, 0.0706], ["S", 0.1628, 0.027, 0.0115], ["S", 0.1649, 0.0271, 0.1293], ["Mo", 0.6623, 0.693, 0.0704], ["S", 0.3293, 0.3598, 0.0117], ["S", 0.3299, 0.36, 0.1298], ["Mo", 0.8292, 0.0269, 0.0705], ["S", 0.4954, 0.6927, 0.0115], ["S", 0.4957, 0.6936, 0.1293], ["Mo", 0.6629, 0.1938, 0.0705], ["S", 0.3292, 0.8594, 0.0113], ["S", 0.33, 0.8603, 0.1294], ["Mo", 0.8294, 0.527, 0.0708], ["S", 0.4966, 0.1939, 0.0114], ["S", 0.4959, 0.1929, 0.1292], ["Mo", 0.9967, 0.8609, 0.0708], ["S", 0.6627, 0.5266, 0.0115], ["S", 0.6626, 0.5271, 0.1294], ["Mo", 0.996, 0.3604, 0.0708], ["S", 0.663, 0.0272, 0.0115], ["S", 0.6622, 0.0267, 0.1295], ["Ga", 0.2784, 0.1687, 0.5519], ["Nb", 0.4351, 0.7846, 0.4888], ["O", 0.0404, 0.5188, 0.8004], ["Ga", 0.0336, 0.4128, 0.7468], ["O", 0.2548, 0.7564, 0.7627], ["O", 0.5598, 0.3587, 0.2292], ["Ga", 0.4789, 0.5616, 0.8043], ["Ga", 0.5621, 0.0202, 0.3224], ["O", 0.1799, 0.6937, 0.2675], ["O", 0.7384, 0.6557, 0.5711], ["Nb", 0.647, 0.1499, 0.7287], ["O", 0.8035, 0.511, 0.6598], ["Ga", 0.8678, 0.3831, 0.6588], ["O", 0.6069, 0.2069, 0.3156], ["O", 0.5321, 0.7266, 0.5296], ["O", 0.7618, 0.5131, 0.5038], ["Ga", 0.2924, 0.928, 0.4023], ["O", 0.3691, 0.9302, 0.3409], ["O", 0.0975, 0.1592, 0.5659], ["O", 0.6227, 0.3558, 0.4192], ["O", 0.5529, 0.6916, 0.3482], ["O", 0.8429, 0.9886, 0.4222], ["Nb", 0.1324, 0.6868, 0.8366], ["O", 0.5273, 0.7385, 0.7739], ["O", 0.6355, 0.8087, 0.6337], ["O", 0.6149, 0.6181, 0.7013], ["O", 0.9355, 0.9546, 0.7604], ["O", 0.4488, 0.0859, 0.6939], ["Nb", 0.8195, 0.4184, 0.4623], ["O", 0.1503, 0.9373, 0.7293], ["O", 0.1285, 0.9378, 0.3946], ["O", 0.7063, 0.6844, 0.4433], ["O", 0.869, 0.2668, 0.7148], ["O", 0.7607, 0.1005, 0.7865], ["O", 0.8653, 0.54, 0.4032], ["O", 0.7183, 0.2324, 0.4943], ["Ga", 0.8224, 0.9522, 0.3547], ["O", 0.6688, 0.4873, 0.3269], ["O", 0.9166, 0.1809, 0.4835], ["O", 0.0874, 0.8269, 0.8264], ["Nb", 0.1028, 0.5719, 0.3228], ["O", 0.3238, 0.7651, 0.8556], ["O", 0.844, 0.6667, 0.2418], ["O", 0.0624, 0.2693, 0.7693], ["O", 0.6735, 0.3178, 0.7527], ["Nb", 0.6907, 0.5116, 0.7327], ["O", 0.5578, 0.6188, 0.2455], ["O", 0.2683, 0.8215, 0.4574], ["Nb", 0.4315, 0.2859, 0.4354], ["Ga", 0.6726, 0.527, 0.2574], ["O", 0.2675, 0.8007, 0.6591], ["Nb", 0.7639, 0.1036, 0.4378], ["Nb", 0.3003, 0.904, 0.716], ["O", 0.2966, 0.1697, 0.6215], ["O", 0.0161, 0.6745, 0.5685], ["O", 0.2482, 0.2256, 0.4016], ["O", 0.8734, 0.3619, 0.5892], ["O", 0.8668, 0.8964, 0.5228], ["Ga", 0.0305, 0.5002, 0.5577], ["Ga", 0.2502, 0.8792, 0.2834], ["O", 0.6229, 0.5219, 0.7949], ["Ga", 0.9509, 0.8359, 0.7119], ["O", 0.6911, 0.0192, 0.3641], ["Nb", 0.1617, 0.8066, 0.5189], ["Ga", 0.9044, 0.1047, 0.7397], ["Ga", 0.1202, 0.1655, 0.6351], ["O", 0.3165, 0.1883, 0.3043], ["O", 0.8693, 0.6639, 0.7431], ["Nb", 0.1682, 0.0952, 0.3494], ["Ga", 0.4767, 0.2166, 0.2727], ["O", 0.1069, 0.9144, 0.2963], ["O", 0.5184, 0.3615, 0.6833], ["Ga", 0.5817, 0.6689, 0.5866], ["O", 0.3097, 0.7838, 0.5435], ["O", 0.3694, 0.4286, 0.7506], ["O", 0.3744, 0.6547, 0.4386], ["O", 0.7806, 0.8803, 0.289], ["Ga", 0.57, 0.7647, 0.7024], ["O", 0.2275, 0.5103, 0.3429], ["Ga", 0.873, 0.6595, 0.6153], ["Ga", 0.7438, 0.3742, 0.3537], ["O", 0.6791, 0.2138, 0.6589], ["Ga", 0.5873, 0.7748, 0.2842], ["Ga", 0.923, 0.0793, 0.5349], ["O", 0.7793, 0.0797, 0.5779], ["O", 0.2156, 0.1486, 0.8191], ["O", 0.4703, 0.4678, 0.4005], ["O", 0.3205, 0.4638, 0.8426], ["O", 0.5667, 0.6727, 0.8739], ["O", 0.3822, 0.6264, 0.6827], ["O", 0.5332, 0.1854, 0.5766], ["O", 0.9441, 0.8292, 0.6454], ["Ga", 0.0984, 0.9818, 0.7958], ["O", 0.0593, 0.5072, 0.6866], ["Ga", 0.9797, 0.7398, 0.3963], ["O", 0.6881, 0.9785, 0.7037], ["Ga", 0.7052, 0.2063, 0.564], ["O", 0.2025, 0.3299, 0.6694], ["O", 0.5802, 0.9573, 0.4656], ["O", 0.4017, 0.1067, 0.4252], ["Ga", 0.2329, 0.3137, 0.8006], ["Ga", 0.6585, 0.6066, 0.3758], ["O", 0.9169, 0.4415, 0.3148], ["O", 0.53, 0.8979, 0.2698], ["O", 0.9897, 0.9893, 0.2253], ["O", 0.9922, 0.7604, 0.4703], ["Ga", 0.9153, 0.8196, 0.2807], ["O", 0.3847, 0.2884, 0.5032], ["O", 0.9474, 0.0788, 0.6683], ["Nb", 0.8106, 0.7161, 0.4992], ["O", 0.0482, 0.6184, 0.8996], ["O", 0.4819, 0.9829, 0.7648], ["O", 0.8538, 0.7679, 0.357], ["O", 0.3856, 0.0274, 0.2422], ["O", 0.0067, 0.0927, 0.3323], ["Ga", 0.2257, 0.6128, 0.6502], ["Nb", 0.3949, 0.4434, 0.6763], ["O", 0.4514, 0.4998, 0.6095], ["O", 0.8062, 0.2759, 0.4034], ["O", 0.0037, 0.497, 0.49], ["Ga", 0.4297, 0.8176, 0.7989], ["Ga", 0.7668, 0.9958, 0.6388], ["O", 0.1184, 0.7038, 0.369], ["Ga", 0.4914, 0.2136, 0.6398], ["Ga", 0.3837, 0.5659, 0.3814], ["O", 0.2068, 0.9822, 0.5335], ["O", 0.184, 0.5295, 0.5897], ["H", 0.4625, 0.55, 0.2368], ["H", 0.9056, 0.9856, 0.2126], ["H", 0.45, 0.9949, 0.2319], ["H", 0.0304, 0.0694, 0.248], ["H", 0.6409, 0.6581, 0.8864], ["H", 0.0395, 0.6592, 0.9308], ["H", 0.4839, 0.6159, 0.8944], ["H", 0.8039, 0.1694, 0.813]]}, "definitions": "The barrier for holes is the channel's valence edge less the insulator's, and that for electrons is the insulator's conduction edge less the channel's. By our own rule, the glass's valence edge passes over one filled level for every 20 anions, which in oxides usually puts it 0.2 to 0.7 eV under the highest, and with nitrogen can put it further. Its conduction edge passes over up to as many empty levels that are spread over fewer than ten atoms.", "run_times": ["r²SCAN and HSE06 on the channel in our DFT code, 2 runs (3 to 12 atoms): 8 to 30 s each on 16 vCPUs (AMD EPYC, Intel Xeon).", "melt, quench and vibrations of the glass with PET-MAD, 6 runs (112 atoms): 2,828 to 3,188 s each on 4 vCPUs (AMD EPYC).", "r²SCAN relaxation of the glass in our DFT code, 6 runs (112 atoms): 239 to 652 s each on 16 vCPUs (AMD EPYC).", "levels of the glass in our DFT code, once with HSE06 and twice with dielectric-dependent PBE0, 6 runs (112 atoms): 345 to 724 s each on 16 vCPUs (AMD EPYC, Intel Xeon).", "melt and quench of the film with PET-MAD, 16 runs (135 atoms): 1,476 to 3,249 s each on 4 vCPUs (AMD EPYC, Intel Xeon).", "relaxation of the sheet on the film with PET-MAD and D3, 16 runs (171 atoms): 397 to 659 s each on 4 vCPUs (AMD EPYC, Intel Xeon).", "r²SCAN+rVV10 relaxation of the stack in our DFT code, 16 runs (171 atoms): 58 to 159 s each on 16 vCPUs (AMD EPYC, Intel Xeon)."]}